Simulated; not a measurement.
{"formula": "V2(SO4)3", "space_group": "C2/c", "property": "orbital make-up of the electronic states", "method": {"name": "r²SCAN+U (U = 1 eV on V), with Löwdin's projections of the states", "program": "our DFT code", "known_error": "In our tests on eleven compounds of Cr to Ni, VASP's U, which acts on other orbitals than our DFT code's, gave the d states 1 to 9 points more of the valence edge, in one made the lowest empty state another band's, and moved the d states' centre up by up to 0.4 eV and the anion's p down by up to 0.6 in the five where those were compared, while another choice of orbitals often changes a share by 10 to 60% of itself."}, "notes": ["Our DFT code projects the states on free atoms' orbitals, made orthogonal by Löwdin's method, and our own script averages over energy, so counts and shares are approximate.", "A shell's centre is the mean energy of the middle 80% of its filled states, over all its element's atoms, and its marks are the means around their 10% and 90% points. Its count includes its share of the bonds, so a formally empty shell has one too.", "What a shell has below the lowest energy that is counted, as in the 2s bands of N, O and F, is left out, so its count can be short.", "Energies are from the valence-band top, and states are counted down to −12 eV. A shell may have gaps between its marks, so its centre is a mean and needn't be a level. Weight in a distant band can pull a mark far out, and the centre too.", "The U lowers the filled states of the shell that it acts on and raises the empty ones, so these figures depend on its size.", "The shares of the highest filled and the lowest empty state are means over any states that are degenerate with them. Those within 0.3 eV can differ, since a flatter band nearby can outweigh that state.", "The rest of the states lies in shells that aren't named, such as most elements' outer s, or in no orbital, as between the atoms. Most metals' empty p shells aren't projected on, so their neighbours' counts and shares take in part of that weight.", "The remaining notes are on the crystal's structure and ground state.", "In our tests on oxides, the gap in r²SCAN with a U missed measured ones by 0.5 eV on average, and was about as often too wide as too narrow.", "r²SCAN+U can choose the wrong magnetic order, or give one to a crystal that really has none."], "caution": "The crystal's structure or ground state is in some doubt; see the notes after the results.", "values": {"filled_shells": {"V 3d": {"electrons_per_atom": 3.1, "centre_eV": -2.32, "lower_mark_eV": -7.6, "upper_mark_eV": -0.2}, "S 3p": {"electrons_per_atom": 1.2, "centre_eV": -7.5, "lower_mark_eV": -8.7, "upper_mark_eV": -4.0}, "O 2p": {"electrons_per_atom": 4.9, "centre_eV": -4.31, "lower_mark_eV": -8.6, "upper_mark_eV": -1.6}}, "shares_within_0.3_eV_of_the_valence_band_top_percent": {"V 3d": 66, "O 2p": 31, "S 3p": 1, "the rest": 2}, "shares_within_0.3_eV_of_the_conduction_band_bottom_percent": {"V 3d": 84, "O 2p": 13, "S 3p": 1, "the rest": 2}, "shares_of_the_highest_filled_state_percent": {"V 3d": 64, "O 2p": 34, "the rest": 2}, "shares_of_the_lowest_empty_state_percent": {"V 3d": 86, "O 2p": 10, "S 3p": 2, "the rest": 2}, "other_spins_edge_below_the_valence_band_top_eV": 1.18, "other_spins_edge_above_the_conduction_band_bottom_eV": 1.31, "top_and_bottom_have_opposite_spins": false}, "structure": {"cell": {"a": 12.728, "b": 7.934, "c": 8.643, "beta": 113.5}, "sites": [["V", "8f", 0.127, 0.2421, 0.0194], ["S", "4e", 0, 0.4408, 0.25], ["S", "8f", 0.1438, 0.135, 0.6644], ["O", "8f", 0.0198, 0.125, 0.6181], ["O", "8f", 0.0681, 0.3335, 0.1861], ["O", "8f", 0.0789, 0.4527, 0.8866], ["O", "8f", 0.1858, 0.0367, 0.1485], ["O", "8f", 0.1787, 0.2616, 0.5795], ["O", "8f", 0.2, 0.1682, 0.8584]], "relaxed_in": "r²SCAN+U (U = 1 eV on V)", "starting_structure": "a calculated one from the Alexandria database"}, "ground_state": {"method": "r²SCAN+U", "program": "our DFT code", "energy_above_hull_meV_per_atom": 59, "magnetic_order": "ferromagnetic"}, "notes_on_the_results": {"notes": ["The remaining notes are on the crystal's structure and ground state.", "The crystal lies 59 meV per atom above another structure of this formula, one from the Materials Project in space group P2_1/c.", "The electrons with a U may settle in several states, and this is the lowest that a search found in this cell."]}, "run_times": {"this_property": ["Our DFT code, r²SCAN+U single point with density of states (34 atoms, 4×4×4 k-mesh, 567-point k-mesh for the density of states, spin-polarised): 2.8 min on 16 vCPUs (AMD EPYC)."]}}